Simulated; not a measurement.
{"formula": "LaPdZn", "space_group": "P6_3/mmc", "property": "Bader charges", "method": {"name": "r²SCAN, with Bader's analysis of the density", "program": "our DFT code", "known_error": "In our tests on over 100 crystals, our DFT code's and VASP's mean charges of an element differed by 0.01 e in the median, and by about 0.3 e at most, in perchlorates, where our DFT code's match a calculation with all the electrons."}, "notes": ["A Bader charge is not an oxidation state: in a salt it's usually smaller, and in an alloy it also counts how the atoms share the space.", "Our own script averages the atoms' charges, and gives any maximum of the density on a bond between two like atoms of a non-metal or metalloid to those atoms.", "Electrons between the atoms, as in an electride, count as an atom's unless the density has a maximum there."], "caution": "The crystal's structure or ground state is in some doubt; see the notes after the results.", "values": {"mean_charges_e": {"La": 1.49, "Pd": -1.23, "Zn": -0.26}, "mean_basin_volumes_Å3": {"La": 22.7, "Pd": 26.1, "Zn": 18.8}}, "structure": {"cell": {"a": 4.473, "c": 7.799}, "sites": [["La", "2a", 0, 0, 0], ["Pd", "2c", "1/3", "2/3", 0.25], ["Zn", "2d", "1/3", "2/3", 0.75]], "relaxed_in": "r²SCAN", "starting_structure": "a calculated one from the Open Quantum Materials Database"}, "ground_state": {"method": "r²SCAN", "program": "our DFT code", "energy_above_hull_meV_per_atom": 15, "magnetic_order": "none"}, "notes_on_the_results": {"notes": ["The remaining notes are on the crystal's structure and ground state.", "The crystal lies 15 meV per atom above another structure of this formula, one from the Materials Project in space group Pnma."]}, "run_times": {"this_property": ["Our DFT code, r²SCAN single point with Bader charges (6 atoms, 847 k-points): 26 s on 4 vCPUs (Intel Xeon)."]}}